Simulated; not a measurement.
{"material": "amorphous SiO₂/largely crystalline HfO₂ with an oxide layer of 75% Cs and 25% Mg", "family": "dipole layers between amorphous silica and largely crystalline hafnia", "design": {"dopant": "Cs", "codopant": "Mg", "share": 25}, "added_cations_1e14_per_cm2": {"Cs": 5.44, "Mg": 1.81}, "method": "Learned potentials made this structure. NEP89 quenched the two films, and PET-MAD relaxed them, and then, with every mass set to 25 u, melted the middle of the stack at 5000 K, held it at 3200 K for 4.5 ps, cooled it to 1400 K in 9 ps and then to 100 K, and relaxed it. r²SCAN at 500 eV (PAW, Γ point, dipole correction) then relaxed it for up to 12 steps, towards 0.12 eV/Å. Atoms tagged 0 stayed where the potentials put them, and those tagged 2 moved as one body. The undoped stacks' and crystalline oxides' values were calculated beforehand in the DFT code, with the same PAW files. A threshold shift is the vacuum step of a blank, which is the same stack with a layer of HfO₂, less this stack's.", "check_against_measurements": "This method missed its check: for six elements, differences between mean shifts were 0.32 V off, where 0.25 was allowed and predicting no change gives 0.44. That supports a large change's direction, and not its size. The other quantities are unchecked. No measured shift was compared for Cs.", "limits": "There is no silicon channel, gate metal or fixed charge, and the layer was put at the interface by hand. The potentials have no explicit long-range electrostatics. PET-MAD's energies favour large dipoles more than r²SCAN's do, so it probably exaggerates differences between layers. The slab's free faces can set its gap. The melt's height is fixed by an assumed volume for each oxide, which the added thickness mostly repeats.", "note": "This is one small glass. Its step scatters from glass to glass by 0.6 to 1.2 V, depending on the layer, so only the mean of many is a prediction. A state's shares are as the DFT code divides it among the atoms, and another division would give other shares.", "zero_of_the_shifts": "The blank only adds HfO₂ to HfO₂, which should shift nothing, yet its vacuum step lies 0.26 ± 0.05 V from that of the stack with no layer, for an unknown cause. So the zero of these shifts is unsure by about that much, and those from the blank were mostly more negative than the measured ones.", "threshold_shift_of_all_cells_V": {"mean": -1.752, "standard_error": 0.116, "cells": 122, "mean_from_the_stack_with_no_layer": -1.481}, "r2SCAN": {"vacuum_step_hafnia_less_silica_eV": -0.219, "slab_gap_eV": 3.594, "highest_filled_state_shares": {"O": 0.92, "Si": 0.0, "Hf": 0.05, "Cs": 0.03, "Mg": 0.0}, "lowest_empty_state_shares": {"O": 0.53, "Si": 0.06, "Hf": 0.06, "Cs": 0.32, "Mg": 0.04}, "threshold_shift_V": -1.704, "largest_force_left_eV_per_angstrom": 0.11, "dopants": {"Cs": {"effective_coordination_number": 5.46, "oxygen_bond_angstrom": 3.083, "share_of_its_oxygens_on_Si": 0.52, "share_of_its_oxygens_on_Hf": 0.52}, "Mg": {"effective_coordination_number": 4.53, "oxygen_bond_angstrom": 2.005, "share_of_its_oxygens_on_Si": 0.25, "share_of_its_oxygens_on_Hf": 0.88}}, "Si_O_Si_bridges": 46, "oxygens_on_one_Si": 4, "O_O_bonds": 0}, "structure_from_the_learned_potentials": {"cell_angstrom": [10.5, 10.5, 30.0], "elements": "O O O O O Si O Si O O O O Si O Si O Si O Si O O O O Si O Si Si Si O Si O O O Si O Si Si O Si Si O O Si O O Si O Si O O O O O O O Si Si O O O O Si O O O O O O Si O O Si O O O O Hf O Hf Hf Hf Hf O O O O O O O Hf O O O O O O Hf O Hf Hf O O O O O O Hf O O O O Hf O Hf O O O Hf O Hf O O O O Hf O O O O O Hf Hf Hf O O Hf Hf O O Hf O Hf Hf Hf Cs Cs Cs Cs O O Cs O Mg O O Mg Cs", "tags": "1110100010101001100111111110100100011111110100100011001110100000010000101121112222212122212111212212111121221121212122222211221222121111121121121111111111111", "positions_angstrom": [[3.921, 1.907, 10.253], [2.658, 7.75, 10.012], [7.709, 7.762, 12.42], [7.817, 4.798, 8.073], [10.352, 3.353, 12.19], [1.522, 1.25, 6.323], [5.402, 3.393, 7.817], [4.64, 0.647, 6.454], [6.147, 9.66, 13.177], [2.52, 8.545, 5.503], [4.099, 4.622, 9.858], [1.077, 5.396, 6.803], [4.368, 0.531, 9.496], [9.558, 6.74, 8.035], [8.636, 4.002, 6.917], [9.243, 1.111, 9.172], [3.071, 7.66, 11.576], [3.071, 0.876, 6.209], [10.462, 2.067, 8.676], [3.894, 8.91, 12.144], [1.773, 7.542, 12.48], [7.821, 6.919, 9.932], [4.377, 0.99, 12.672], [0.069, 4.779, 11.393], [7.566, 1.625, 11.324], [0.171, 7.433, 12.566], [5.025, 10.076, 12.113], [1.106, 8.886, 6.22], [9.994, 7.929, 11.171], [4.436, 5.568, 5.822], [0.708, 10.421, 5.76], [0.723, 2.607, 9.988], [4.964, 9.688, 5.82], [10.241, 6.297, 6.615], [1.336, 2.779, 5.717], [6.717, 8.152, 13.704], [3.24, 4.85, 11.199], [7.548, 8.545, 15.069], [3.472, 2.03, 11.812], [8.605, 0.683, 10.639], [3.823, 6.226, 11.807], [9.551, 4.993, 10.125], [2.011, 4.146, 6.35], [10.043, 0.729, 11.575], [1.316, 8.785, 7.847], [4.153, 4.334, 8.301], [1.646, 4.937, 10.974], [5.995, 3.208, 6.292], [0.04, 7.7, 5.837], [4.352, 5.691, 7.442], [10.274, 5.825, 12.6], [10.31, 8.165, 13.893], [7.597, 3.036, 6.186], [9.241, 5.176, 5.948], [2.968, 10.226, 9.378], [0.493, 2.014, 11.488], [8.381, 8.095, 10.978], [9.753, 3.099, 7.658], [8.149, 9.603, 10.488], [5.626, 4.54, 5.427], [3.855, 8.33, 7.742], [4.02, 8.399, 6.112], [4.667, 7.1, 5.376], [5.421, 1.825, 5.688], [1.115, 1.322, 7.868], [5.357, 10.26, 10.533], [2.792, 3.655, 7.703], [5.012, 0.698, 8.038], [2.661, 8.774, 8.764], [3.067, 4.83, 5.308], [3.66, 3.613, 12.201], [8.626, 5.834, 9.003], [2.23, 7.947, 17.315], [5.42, 8.398, 20.198], [2.174, 2.046, 24.691], [2.108, 5.619, 21.022], [4.039, 9.823, 20.564], [8.735, 1.923, 17.141], [7.424, 8.444, 24.264], [2.172, 5.858, 23.169], [0.424, 8.445, 24.267], [0.424, 3.193, 24.266], [7.424, 6.971, 22.876], [9.138, 8.201, 21.078], [0.423, 9.695, 22.682], [1.8, 0.669, 17.211], [0.424, 1.722, 22.876], [5.675, 7.299, 24.69], [0.424, 4.445, 22.684], [5.788, 6.754, 19.044], [9.172, 9.738, 24.638], [0.221, 8.043, 18.979], [2.546, 3.256, 19.844], [0.598, 5.487, 18.853], [9.173, 2.046, 24.69], [7.723, 10.165, 18.687], [3.924, 8.444, 24.267], [7.423, 1.721, 22.876], [9.058, 1.341, 18.912], [5.673, 5.857, 23.168], [7.947, 2.568, 19.898], [3.874, 5.866, 18.942], [5.658, 5.753, 21.046], [9.631, 9.38, 16.526], [2.173, 7.297, 24.692], [7.634, 7.702, 19.223], [5.672, 0.608, 23.166], [9.173, 7.297, 24.692], [3.793, 0.461, 18.973], [9.204, 5.195, 20.797], [3.921, 4.443, 22.685], [0.216, 9.268, 20.697], [7.423, 9.694, 22.68], [2.045, 6.94, 19.082], [3.922, 9.694, 22.683], [7.002, 5.163, 18.809], [2.171, 9.739, 24.64], [2.173, 0.608, 23.167], [0.424, 6.972, 22.877], [9.174, 0.609, 23.165], [5.673, 2.048, 24.691], [5.673, 4.489, 24.642], [0.183, 2.605, 19.402], [5.781, 0.238, 21.104], [7.423, 3.193, 24.267], [3.924, 1.721, 22.877], [5.83, 7.792, 17.319], [3.923, 6.97, 22.88], [7.421, 4.444, 22.683], [2.17, 4.488, 24.643], [0.538, 4.289, 20.442], [9.174, 5.858, 23.168], [7.448, 9.34, 20.583], [9.129, 0.241, 21.002], [5.41, 3.248, 20.383], [0.826, 9.426, 17.46], [7.209, 4.21, 20.543], [9.173, 4.487, 24.64], [2.13, 0.473, 21.025], [2.004, 1.39, 19.18], [5.674, 9.739, 24.64], [3.959, 4.497, 20.576], [7.704, 8.515, 17.33], [3.924, 3.193, 24.268], [10.092, 4.154, 16.372], [6.838, 4.417, 11.981], [8.792, 0.76, 14.352], [3.602, 6.07, 15.311], [5.647, 7.042, 13.925], [1.934, 1.656, 12.125], [5.842, 2.363, 17.728], [2.35, 8.439, 20.372], [9.357, 7.78, 15.386], [8.848, 6.904, 17.044], [0.317, 0.045, 19.09], [9.27, 6.579, 19.131], [4.255, 9.879, 15.998]]}, "structure_after_r2SCAN": {"cell_angstrom": [10.5, 10.5, 30.0], "elements": "O O O O O Si O Si O O O O Si O Si O Si O Si O O O O Si O Si Si Si O Si O O O Si O Si Si O Si Si O O Si O O Si O Si O O O O O O O Si Si O O O O Si O O O O O O Si O O Si O O O O Hf O Hf Hf Hf Hf O O O O O O O Hf O O O O O O Hf O Hf Hf O O O O O O Hf O O O O Hf O Hf O O O Hf O Hf O O O O Hf O O O O O Hf Hf Hf O O Hf Hf O O Hf O Hf Hf Hf Cs Cs Cs Cs O O Cs O Mg O O Mg Cs", "tags": "1110100010101001100111111110100100011111110100100011001110100000010000101121112222212122212111212212111121221121212122222211221222121111121121121111111111111", "positions_angstrom": [[3.84, 1.936, 10.218], [2.588, 7.763, 10.009], [7.558, 7.767, 12.363], [7.817, 4.798, 8.073], [10.307, 3.373, 12.189], [1.522, 1.25, 6.323], [5.402, 3.393, 7.817], [4.64, 0.647, 6.454], [6.019, 9.67, 13.137], [2.52, 8.545, 5.503], [4.066, 4.653, 9.852], [1.077, 5.396, 6.803], [4.328, 0.56, 9.482], [9.558, 6.74, 8.035], [8.636, 4.002, 6.917], [9.263, 1.071, 9.132], [2.962, 7.697, 11.59], [3.071, 0.876, 6.209], [10.462, 2.067, 8.676], [3.751, 8.989, 12.105], [1.661, 7.61, 12.493], [7.794, 6.933, 9.888], [4.316, 1.054, 12.646], [0.021, 4.798, 11.4], [7.498, 1.707, 11.153], [0.062, 7.458, 12.6], [4.912, 10.118, 12.091], [1.106, 8.886, 6.22], [9.894, 7.963, 11.204], [4.436, 5.568, 5.822], [0.708, 10.421, 5.76], [0.687, 2.603, 9.998], [4.964, 9.688, 5.82], [10.241, 6.297, 6.615], [1.336, 2.779, 5.717], [6.517, 8.134, 13.624], [3.169, 4.888, 11.177], [7.286, 8.51, 15.003], [3.388, 2.061, 11.778], [8.546, 0.704, 10.58], [3.712, 6.264, 11.796], [9.517, 4.993, 10.125], [2.011, 4.146, 6.35], [9.937, 0.758, 11.58], [1.316, 8.785, 7.847], [4.153, 4.334, 8.301], [1.579, 4.96, 10.928], [5.995, 3.208, 6.292], [0.04, 7.7, 5.837], [4.352, 5.691, 7.442], [10.213, 5.84, 12.597], [10.148, 8.138, 13.939], [7.597, 3.036, 6.186], [9.241, 5.176, 5.948], [2.942, 10.241, 9.34], [0.415, 2.02, 11.497], [8.29, 8.114, 10.959], [9.753, 3.099, 7.658], [8.074, 9.626, 10.461], [5.626, 4.54, 5.427], [3.855, 8.33, 7.742], [4.02, 8.399, 6.112], [4.667, 7.1, 5.376], [5.421, 1.825, 5.688], [1.115, 1.322, 7.868], [5.297, 10.291, 10.524], [2.792, 3.655, 7.703], [5.012, 0.698, 8.038], [2.661, 8.774, 8.764], [3.067, 4.83, 5.308], [3.561, 3.64, 12.171], [8.626, 5.834, 9.003], [1.782, 8.038, 17.245], [4.924, 8.526, 20.076], [1.671, 2.157, 24.6], [1.612, 5.742, 20.927], [3.545, 9.941, 20.476], [8.241, 1.994, 17.038], [6.921, 8.554, 24.172], [1.669, 5.968, 23.077], [-0.08, 8.555, 24.175], [-0.079, 3.304, 24.175], [6.921, 7.081, 22.784], [8.636, 8.318, 20.992], [-0.08, 9.806, 22.59], [1.302, 0.806, 17.104], [-0.079, 1.833, 22.785], [5.172, 7.409, 24.599], [-0.079, 4.556, 22.592], [5.301, 6.858, 18.966], [8.668, 9.848, 24.546], [-0.242, 8.148, 18.914], [2.041, 3.382, 19.748], [0.125, 5.581, 18.78], [8.67, 2.157, 24.598], [7.277, 10.224, 18.577], [3.421, 8.554, 24.176], [6.92, 1.832, 22.784], [8.568, 1.437, 18.827], [5.17, 5.968, 23.077], [7.417, 2.661, 19.769], [3.39, 5.972, 18.836], [5.162, 5.877, 20.941], [9.237, 9.437, 16.466], [1.67, 7.408, 24.601], [7.153, 7.764, 19.15], [5.17, 0.719, 23.074], [8.67, 7.407, 24.6], [3.283, 0.556, 18.865], [8.703, 5.287, 20.695], [3.418, 4.554, 22.594], [-0.286, 9.384, 20.619], [6.92, 9.805, 22.589], [1.566, 7.041, 19.028], [3.418, 9.804, 22.591], [6.464, 5.235, 18.698], [1.668, 9.849, 24.549], [1.67, 0.719, 23.075], [-0.079, 7.082, 22.786], [8.67, 0.719, 23.074], [5.17, 2.158, 24.599], [5.17, 4.6, 24.551], [-0.327, 2.72, 19.312], [5.288, 0.347, 21.003], [6.92, 3.304, 24.175], [3.421, 1.832, 22.786], [5.406, 7.865, 17.194], [3.42, 7.08, 22.788], [6.918, 4.555, 22.592], [1.667, 4.599, 24.552], [0.051, 4.391, 20.363], [8.671, 5.968, 23.076], [6.939, 9.443, 20.491], [8.624, 0.352, 20.894], [4.9, 3.358, 20.324], [0.406, 9.538, 17.411], [6.709, 4.31, 20.441], [8.67, 4.597, 24.548], [1.648, 0.604, 20.935], [1.51, 1.514, 19.104], [5.171, 9.85, 24.548], [3.464, 4.615, 20.493], [7.297, 8.54, 17.259], [3.42, 3.303, 24.176], [9.706, 4.2, 16.385], [6.772, 4.44, 11.966], [8.499, 0.81, 14.362], [3.545, 6.11, 15.476], [5.439, 7.016, 13.757], [1.862, 1.648, 12.116], [5.334, 2.4, 17.692], [1.869, 8.554, 20.293], [9.082, 7.799, 15.387], [8.451, 6.93, 17.004], [-0.151, 0.166, 19.014], [8.82, 6.676, 19.084], [3.738, 9.954, 15.889]]}, "run_times": ["melt and quench of 2 cells with the learned potential PET-MAD, 64 runs (157 atoms): 2,923 to 5,324 s each on 4 vCPUs (AMD EPYC, Intel Xeon).", "r²SCAN relaxation, 126 runs (157 atoms): 111 to 1,093 s each on 16 vCPUs (AMD EPYC, Intel Xeon).", "HSE06 single point, 4 runs (157 atoms): 379 to 848 s each on 16 vCPUs (AMD EPYC, Intel Xeon)."]}